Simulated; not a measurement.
{"formula": "Zr2Ni2Pd2InAl", "space_group": "P-4m2", "property": "optical response and colour of a metal", "method": {"name": "r²SCAN", "program": "dft", "known_error": "In our tests on 21 metals, its reflectance near 633 nm missed the measured one by 4 percentage points in the median, but by 19 to 28 in copper, TiN and AuAl₂, and in an earlier test by 38 in VN."}, "notes": ["The spectrum is that of independent particles, without local fields or spin–orbit coupling. The free electrons' damping isn't calculated, but taken as 0.1 eV. The transitions between bands are smeared by 0.1 eV, and their lifetimes, which would smooth peaks and dips, are left out.", "A reflectance is a flat surface's at normal incidence, and the colour is that of its mirror reflection in daylight. They and ε are means over polarisations. The film is free-standing and has that mean ε, and the sunlight is AM1.5G. The sphere is far smaller than the wavelength, and a value for a range is a mean over photon energy. The dip is the lowest clear local minimum from 390 to 750 nm, and its place is only rough.", "The lowest plasmon is taken as the first energy at which ε₁ rises through zero with an ε₂ under 2, or under 5 if that zero is sharp. The strongest peak of energy loss can lie far higher. Over 8 eV ε₁ often grazes zero, so the plasmon can be many eV wide, and another zero could have counted. Its energy hasn't been tested against measurement."], "values": {"unscreened_plasma_energy_of_free_electrons_eV": 4.15, "polarisation_of_plasmon_and_onset": "none, as they are those of the mean ε", "lowest_plasmon_eV": 14.13, "interband_onset_eV": null, "reflectance_percent": {"450 nm": 43, "550 nm": 45, "633 nm": 43, "650 nm": 42}, "permittivity_at_633_nm": {"ε1": 5.8, "ε2": 14}, "dip_in_reflectance": {"wavelength_nm": 720, "reflectance_percent": 38}, "interband_ε2": {"0.5 eV": 60, "0.75 eV": 48, "1 eV": 29, "1.25 eV": 15, "1.5 eV": 10, "2 eV": 14, "3 eV": 11, "5 eV": 8.8}, "colour_CIELAB": {"L*": 73, "a*": -2, "b*": 3, "C*": 3}, "sunlight_absorbed_by_an_opaque_piece_percent": 47, "daylight_through_a_10_nm_film_percent": 30, "width_of_hyperbolic_range_eV": 0.0, "absorption_of_a_small_sphere_in_water_um2_per_um3": {"400 to 700 nm": 15, "700 to 1350 nm": 8.9}, "mean_interband_ε2_from_800_to_2500_nm": 30}, "structure": {"cell": {"a": 4.477, "c": 6.406}, "sites": [["Zr", "1a", 0, 0, 0], ["Zr", "1c", 0.5, 0.5, 0.5], ["Ni", "2g", 0, 0.5, 0.2668], ["Pd", "2g", 0, 0.5, 0.7332], ["In", "1b", 0.5, 0.5, 0], ["Al", "1d", 0, 0, 0.5]], "relaxed_in": "r²SCAN", "starting_structure": "a calculated one from the Open Quantum Materials Database"}, "ground_state": {"method": "r²SCAN", "program": "dft", "energy_above_hull_meV_per_atom": 69, "magnetic_order": "none"}, "notes_on_the_results": {"notes": ["The mean ε₁ first rises through zero at 1.61 eV, but with an ε₂ of 10 that is too damped to count as a plasmon. The lowest zero that is sharp, or has little loss, is the plasmon at 14.13 eV.", "Up to 8 eV, the mean ε₂ of the transitions between bands has local peaks of 15 at 2.2 eV, 17 at 4.1 eV and 10 at 6.1 eV. It is already over 1 at 0.3 eV, the lowest energy that is looked at, so no onset is given. A clear window, in which it stays under 1 just above the plasmon, is looked for only where the plasmon lies under 5 eV.", "At 633 nm, depending on the polarisation, it reflects 42% across c and 45% along c, a contrast of 3 points.", "Between 0.5 and 5 eV, a small sphere of it in water absorbs with its most prominent peak at 1.56 eV, where its cross-section for each volume is 16 μm² per μm³ and ε is −2.1 + 10i for the polarisation that absorbs most. By 5 eV that cross-section has risen further, to 60. The sphere's plasmon needs ε₁ near −3.5 and a small ε₂.", "From 5.72 eV to 5.80 eV, ε₁ is negative for one polarisation and positive for another, and that is the widest of several such stretches. But to count as hyperbolic it has to be larger in size than ε₂ in both, and no such range is 0.05 eV wide. Within that stretch it comes nearest at 5.75 eV, where ε is 0.24 + 9.3i across c and −0.28 + 9.7i along c."]}, "run_times": {"this_property": ["r²SCAN single point with independent-particle optics (8 atoms, 490 k-points, 245-point k-mesh for the optics, 128 bands, k·p interpolation between the k-points): 73 s on 4 vCPUs (Intel Xeon)."]}}